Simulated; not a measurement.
{"formula": "Sr2S", "space_group": "P4/nmm", "property": "magnetic moments under pressure", "method": {"name": "r²SCAN+rVV10, from cells of slightly less and more volume with the shape and atoms relaxed, at 0 K", "program": "dft", "known_error": "In our tests of r²SCAN on three strongly magnetic metals, the net moment's fall with pressure was within 12% of the measured one in two of them, but three times too small in YFe₂, and in 29 crystals whose d ln m/d ln V was 1 or more, another meta-GGA found no magnetic order in half, and typically differed by a factor of two in the rest."}, "notes": ["Its molecules, chains or layers are only weakly bound to one another, so the modulus, and any slope per GPa, is rough."], "caution": "Some of these results are doubtful; see the notes after them.", "structure": {"origin_choice": 2, "cell": {"a": 4.271, "c": 11.941}, "sites": [["Sr", "2c", 0.25, 0.25, 0.1215], ["Sr", "2c", 0.25, 0.25, 0.6243], ["S", "2c", 0.25, 0.25, 0.3745]], "relaxed_in": "r²SCAN+rVV10", "starting_structure": "a calculated one from the Open Quantum Materials Database"}, "values": {"log_moment_slope_with_log_volume": null, "hydrostatic_bulk_modulus_GPa": 27.8}, "ground_state": {"method": "r²SCAN+rVV10", "program": "dft", "energy_above_hull_meV_per_atom": 76, "magnetic_order": "ferromagnetic", "kind_of_order_is_decided_in_this_method": false}, "notes_on_the_results": {"notes": ["With 2% less and more volume (steps of 0.02 in ln V), and the shape and atoms relaxed, in the same magnetic order, the pressure changes by +0.58 and −0.53 GPa, which is a bulk modulus of 27.8 GPa. Each 1% of volume changes a by 0.25% and c by 0.49%.", "The integral of the spin density's size, which is 0.21 μB per atom, changes by +1.10% when squeezed and by −8.34% when stretched. Those make no single slope, as where the spin state changes. The squeezed side alone gives a d ln m/d ln V of −0.55 and the stretched side −4.17, and neither counts as a result.", "Its elastic constants didn't settle whether the structure is mechanically stable, and these results are for it with its symmetry kept.", "The remaining notes are on the crystal's structure and ground state.", "The magnetic order is undecided, since the lowest states are too close to rank with confidence. DFT often gives a metal weak moments that the real one lacks, so this one's may not be real."]}, "run_times": {"this_property": ["r²SCAN+rVV10 relaxation in a fixed cell, 7 runs (6 atoms, 384 k-points, spin-polarised): from 22 s (1 step) to 74 s (4 steps) on 16 vCPUs (Intel Xeon), summing to 4.0 min."]}}